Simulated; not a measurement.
{"material": "GaN with Sc on 33.3% of the cation sites, with the dopants in quasi-random arrangement 4, stress-free", "series": ["GaN with 16 Sc on cation sites, in a cell of 48 formula units, stress-free: the dopants' arrangement changes", "GaN with n Sc on cation sites, in a cell of 48 formula units, with the dopants in quasi-random arrangement 4, stress-free: the number n changes"], "method": "Plane-wave PAW DFT in our DFT code, with static nuclei, in a neutral periodic cell of 48 formula units, Ga32Sc16N48. Structures were searched with the learned potential PET-MAD, which also proposed the steps, and relaxed on r²SCAN+rVV10's forces at the k-point (¼, ¼, ¼). Values in r²SCAN, PBEsol and LDA are each relaxed again in that functional, on its own lattice, and HSE06's are single points on the r²SCAN+rVV10 structures. Energies, gaps and charges are taken on four k-points that include Γ, after a search for lower electronic states, which also tries spin in the main method, and in the others if the gap is narrow. A gap is between the last filled and the first empty level there, a defect's included. The smooth cutoff is centred at 570 eV, or 510 eV in HSE06. The cell's size and c/a are free, and it keeps its hexagonal or cubic shape. The cations are in one fixed quasi-random arrangement. Coordinations are Hoppe's effective ones, with their weighted bond lengths. The layered structure is the wurtzite's own cell, relaxed with each column's mean buckling held at zero, so it needn't be a minimum. Rock salt and zinc blende have a quasi-random arrangement of their own. Two cells' levels are lined up by the mean electrostatic potential at their N atoms. There is no vibrational, surface or interface energy.", "known_errors": ["The checks against measurements give mean differences, for r²SCAN+rVV10 unless another method is named. Our marks were set beforehand. A value's is in brackets, and changes between compositions or stresses have to be within 50% of their size, with 80% going the right way.", "The lattice constant a, against AlScN and GaScN films: 0.8% off on 13 values (mark 1%); the changes are 31% off; 9 of 9 go the right way. This met our marks.", "The ratio c/a, against AlScN, AlBN, GaScN and ZnMgO films: 0.9% off on 20 values (mark 1.5%); the changes are 33% off; 12 of 12 go the right way. This met our marks.", "The HSE06 gap, against AlScN, AlBN, AlYN and ZnMgO films: 12% off on 13 values (mark 10%); the changes are 39% off; 7 of 8 go the right way. This missed our marks.", "The dopant's share past which rock salt is lower than wurtzite, against where it first appears in films: 33% off on 4 values (mark 25%). This missed our marks. It's 49% against 35 to 40% in AlScN, 37% against 58% in ZnMgO, and 19% against 30% in AlCrN.", "Other dopants weren't checked, nor the effects of vacancies or strain.", "VASP's r²SCAN+rVV10 differs by 1% on 7 energies (of 339 meV per formula unit on average).", "In undoped crystals, on 33 energies (of 350 meV per formula unit on average), the differences from the RPA are 3% for r²SCAN+rVV10, 5% for r²SCAN, 9% for PBEsol, 6% for LDA and 4% for HSE06.", "A doped cell's stress-free phases are searched twice, the second time harder. So a lower form may remain.", "Another quasi-random arrangement of the dopants changed 36 energies between phases by 5% on average, and 27 meV per formula unit at most."], "energy_over_the_wurtzite_phase_meV_per_formula_unit": {"layered hexagonal (held flat)": {"r²SCAN+rVV10": 200.9, "r²SCAN": 212.4, "PBEsol": 182.9, "LDA": 182.6, "HSE06": 209.8, "methods_agree_on_the_sign": "yes"}, "rock salt": {"r²SCAN+rVV10": 346.6, "r²SCAN": 403.2, "PBEsol": 325.2, "LDA": 314.9, "HSE06": 410.0, "methods_agree_on_the_sign": "yes"}, "zinc blende": {"r²SCAN+rVV10": 60.0, "r²SCAN": 59.4, "PBEsol": 55.3, "LDA": 56.0, "HSE06": 64.4, "methods_agree_on_the_sign": "yes"}}, "lowest_of_these": {"r²SCAN+rVV10": "wurtzite", "r²SCAN": "wurtzite", "PBEsol": "wurtzite", "LDA": "wurtzite", "HSE06": "wurtzite"}, "changes": {"from": "GaN with Sc on 33.3% of the cation sites, stress-free", "the wurtzite phase's own energy, in meV per formula unit": {"r²SCAN+rVV10": -2.7, "r²SCAN": -2.6, "PBEsol": -3.1, "LDA": -3.2, "HSE06": -2.5, "methods_agree_on_the_sign": "yes"}, "the layered hexagonal (held flat) phase's energy over the wurtzite phase's, in meV per formula unit": {"r²SCAN+rVV10": 1.2, "r²SCAN": 1.0, "PBEsol": 1.4, "LDA": 1.8, "HSE06": 0.8, "methods_agree_on_the_sign": "too close to tell"}, "the rock salt phase's energy over the wurtzite phase's, in meV per formula unit": {"r²SCAN+rVV10": -6.2, "r²SCAN": -6.0, "PBEsol": -5.3, "LDA": -6.1, "HSE06": -5.4, "methods_agree_on_the_sign": "yes"}, "the zinc blende phase's energy over the wurtzite phase's, in meV per formula unit": {"r²SCAN+rVV10": 2.1, "r²SCAN": 2.1, "PBEsol": 2.5, "LDA": 2.6, "HSE06": 2.0, "methods_agree_on_the_sign": "too close to tell"}, "the wurtzite phase's gap, in eV": {"r²SCAN+rVV10": 0.0, "r²SCAN": 0.0, "PBEsol": 0.0, "LDA": 0.01, "HSE06": 0.01, "methods_agree_on_the_sign": "too close to tell"}, "the wurtzite phase's last filled and first empty levels, in eV": {"HSE06": [-0.01, 0.0]}}, "phases": {"wurtzite": {"search": "PET-MAD relaxed 51 starts, of which 51 kept this phase, and r²SCAN+rVV10 refined 2.", "r²SCAN+rVV10": {"a_A": 3.301, "c_A": 5.185, "c_over_a": 1.571, "mean_u": 0.3869, "least_and_most_buckling_of_a_column_A": [0.46, 0.65], "volume_per_cation_site_A3": 24.46, "by_element": {"Ga": {"coordination": 4.0, "bond_A": 1.96, "bader_charge_e": 1.64}, "Sc": {"coordination": 4.0, "bond_A": 2.076, "bader_charge_e": 1.89}, "N": {"coordination": 3.9, "bond_A": 1.991, "bader_charge_e": -1.73}}}, "r²SCAN": {"a_A": 3.306, "c_A": 5.203}, "PBEsol": {"a_A": 3.3, "c_A": 5.187}, "LDA": {"a_A": 3.271, "c_A": 5.137}, "gap_eV": {"r²SCAN+rVV10": 2.93, "r²SCAN": 2.94, "PBEsol": 2.49, "LDA": 2.69, "HSE06": 3.75}}, "layered hexagonal (held flat)": {"r²SCAN+rVV10": {"a_A": 3.45, "c_A": 4.547, "c_over_a": 1.318, "mean_u": 0.5, "least_and_most_buckling_of_a_column_A": [0.0, 0.0], "volume_per_cation_site_A3": 23.43, "by_element": {"Ga": {"coordination": 4.0, "bond_A": 1.998, "bader_charge_e": 1.67}, "Sc": {"coordination": 4.7, "bond_A": 2.123, "bader_charge_e": 1.9}, "N": {"coordination": 4.2, "bond_A": 2.037, "bader_charge_e": -1.75}}}, "r²SCAN": {"a_A": 3.454, "c_A": 4.569}, "PBEsol": {"a_A": 3.452, "c_A": 4.542}, "LDA": {"a_A": 3.423, "c_A": 4.493}, "gap_eV": {"r²SCAN+rVV10": 2.08, "r²SCAN": 2.06, "PBEsol": 1.64, "LDA": 1.84, "HSE06": 2.84}, "last_filled_and_first_empty_levels'_shifts_from_the_wurtzite_phase_eV": {"HSE06": [0.88, -0.03]}}, "rock salt": {"search": "PET-MAD relaxed 51 starts, of which 51 kept this phase, and r²SCAN+rVV10 refined 2.", "r²SCAN+rVV10": {"a_A": 4.314, "volume_per_cation_site_A3": 20.06, "by_element": {"Sc": {"coordination": 6.0, "bond_A": 2.196, "bader_charge_e": 1.92}, "Ga": {"coordination": 5.9, "bond_A": 2.132, "bader_charge_e": 1.7}, "N": {"coordination": 5.9, "bond_A": 2.151, "bader_charge_e": -1.78}}}, "r²SCAN": {"a_A": 4.322}, "PBEsol": {"a_A": 4.313}, "LDA": {"a_A": 4.275}, "gap_eV": {"r²SCAN+rVV10": 2.4, "r²SCAN": 2.41, "PBEsol": 1.96, "LDA": 1.93, "HSE06": 3.2}, "last_filled_and_first_empty_levels'_shifts_from_the_wurtzite_phase_eV": {"HSE06": [0.6, 0.05]}}, "zinc blende": {"search": "PET-MAD relaxed 51 starts, of which 51 kept this phase, and r²SCAN+rVV10 refined 2.", "r²SCAN+rVV10": {"a_A": 4.614, "volume_per_cation_site_A3": 24.56, "by_element": {"Sc": {"coordination": 4.0, "bond_A": 2.074, "bader_charge_e": 1.88}, "Ga": {"coordination": 4.0, "bond_A": 1.962, "bader_charge_e": 1.62}, "N": {"coordination": 3.9, "bond_A": 1.992, "bader_charge_e": -1.71}}}, "r²SCAN": {"a_A": 4.624}, "PBEsol": {"a_A": 4.614}, "LDA": {"a_A": 4.572}, "gap_eV": {"r²SCAN+rVV10": 2.94, "r²SCAN": 2.94, "PBEsol": 2.49, "LDA": 2.68, "HSE06": 3.77}, "last_filled_and_first_empty_levels'_shifts_from_the_wurtzite_phase_eV": {"HSE06": [-0.18, -0.15]}}}, "r²SCAN+rVV10_structure_of_the_wurtzite_phase": {"cell_A": [[9.902, 0.0, 0.0], [0.0, 11.434, 0.0], [0.0, 0.0, 10.369]], "fractional_positions": {"Ga": "0.0006 0.9973 0.9988; 0.0018 0.1666 0.2551; 0.1636 0.4236 0.2563; 0.0000 0.9959 0.5034; 0.0040 0.1648 0.7490; 0.1616 0.4142 0.7495; 0.0009 0.5049 0.0015; 0.1618 0.7519 0.0029; 0.0042 0.6650 0.2510; 0.1655 0.9197 0.2525; 0.0036 0.5049 0.5023; 0.1613 0.7528 0.4982; 0.0001 0.6679 0.7517; 0.1580 0.9160 0.7492; 0.3315 0.1624 0.2568; 0.3320 0.9943 0.5066; 0.4956 0.2503 0.5078; 0.3263 0.1665 0.7471; 0.4954 0.4174 0.7524; 0.4987 0.7514 0.9996; 0.3259 0.6684 0.2554; 0.3295 0.5015 0.5055; 0.5014 0.7505 0.5024; 0.5050 0.9138 0.7546; 0.6714 0.9950 0.0015; 0.8439 0.4158 0.2532; 0.8402 0.2523 0.5054; 0.8421 0.4219 0.7509; 0.8389 0.7501 0.9982; 0.8375 0.7487 0.5049; 0.6700 0.6712 0.7532; 0.8361 0.9127 0.7547", "Sc": "0.1631 0.2504 0.0075; 0.1662 0.2502 0.4876; 0.3258 0.9951 0.9886; 0.4971 0.2450 0.9911; 0.4905 0.4156 0.2493; 0.3249 0.5096 0.9933; 0.4913 0.9141 0.2441; 0.3297 0.6733 0.7387; 0.8395 0.2485 0.9926; 0.6694 0.1712 0.2535; 0.6679 0.9934 0.4981; 0.6698 0.1648 0.7394; 0.6720 0.5028 0.9920; 0.6699 0.6648 0.2459; 0.8455 0.9135 0.2440; 0.6689 0.4979 0.5028", "N": "0.0124 0.0083 0.1868; 0.1681 0.2543 0.2158; 0.9900 0.1571 0.4429; 0.1661 0.4292 0.4439; 0.9967 0.0005 0.6916; 0.1642 0.2494 0.6909; 0.0043 0.1548 0.9355; 0.1550 0.4198 0.9369; 0.0025 0.5020 0.1912; 0.1646 0.7538 0.1945; 0.9996 0.6670 0.4402; 0.1659 0.9175 0.4425; 0.0028 0.5051 0.6901; 0.1523 0.7571 0.6847; 0.0017 0.6670 0.9406; 0.1510 0.9084 0.9357; 0.3205 0.0046 0.1890; 0.4892 0.2433 0.1918; 0.3433 0.1564 0.4465; 0.4892 0.4137 0.4509; 0.3322 0.9962 0.6989; 0.4895 0.2530 0.6983; 0.3250 0.1652 0.9333; 0.4964 0.4194 0.9423; 0.3194 0.5082 0.1941; 0.4891 0.7405 0.1878; 0.3321 0.6683 0.4496; 0.4895 0.9108 0.4443; 0.3291 0.4942 0.6963; 0.5105 0.7533 0.6908; 0.3297 0.6838 0.9374; 0.5096 0.9138 0.9452; 0.6694 0.9982 0.1952; 0.8469 0.2542 0.1935; 0.6680 0.1753 0.4606; 0.8479 0.4139 0.4429; 0.6703 0.9885 0.6965; 0.8466 0.2580 0.6954; 0.6701 0.1555 0.9415; 0.8463 0.4221 0.9367; 0.6748 0.4894 0.1976; 0.8463 0.7422 0.1843; 0.6687 0.6730 0.4470; 0.8444 0.9086 0.4439; 0.6672 0.5010 0.7064; 0.8362 0.7481 0.6949; 0.6683 0.6791 0.9431; 0.8363 0.9145 0.9460"}}, "notes_on_the_results": {"doubts": ["In the r²SCAN+rVV10 relaxation's own k-point and electronic state, the zinc blende phase lies at 62.5 meV per formula unit, and not 60.0."]}, "run_times": ["one phase's search with PET-MAD, and its r²SCAN+rVV10 relaxations in our DFT code, 6 runs (96 atoms): 84 to 226 s each on 8 vCPUs (AMD EPYC, Intel Xeon).", "one route's r²SCAN+rVV10 relaxations and elastic bands in our DFT code, with starts and steps from PET-MAD (96 atoms): 602 s on 8 vCPUs (AMD EPYC).", "r²SCAN+rVV10 single points in our DFT code, with a search for lower electronic states and Bader charges (96 atoms): 2,607 s on 8 vCPUs (Intel Xeon).", "the phases, bands and saddle relaxed again in r²SCAN, in our DFT code, with steps from PET-MAD (96 atoms): 2,644 s on 8 vCPUs (Intel Xeon).", "r²SCAN single points in our DFT code, with a search for lower electronic states (96 atoms): 577 s on 8 vCPUs (Intel Xeon).", "the phases, bands and saddle relaxed again in PBEsol, in our DFT code, with steps from PET-MAD (96 atoms): 877 s on 8 vCPUs (Intel Xeon).", "PBEsol single points in our DFT code, with a search for lower electronic states (96 atoms): 462 s on 8 vCPUs (Intel Xeon).", "the phases, bands and saddle relaxed again in LDA, in our DFT code, with steps from PET-MAD (96 atoms): 1,618 s on 8 vCPUs (Intel Xeon).", "LDA single points in our DFT code, with a search for lower electronic states (96 atoms): 152 s on 8 vCPUs (Intel Xeon).", "HSE06 single points in our DFT code, with a search for lower electronic states (96 atoms): 1,360 s on 16 vCPUs (AMD EPYC)."]}